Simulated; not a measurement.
{"formula": "CeNi2Sn2", "space_group": "I4/mmm", "property": "band gap", "method": {"name": "HSE06, without phonons or spin–orbit coupling", "program": "dft", "known_error": "In our tests HSE06 closed several narrow gaps, of up to 0.3 eV, and an optical one of 0.75 eV. A zero can also be false where the real crystal has a lower symmetry."}, "notes": ["The remaining notes are on the crystal's structure and ground state.", "A real form can lie above another if it is made at high pressure or temperature. DFT can also misrank two forms, as r²SCAN puts rutile above anatase, and hcp Co above bcc.", "r²SCAN leaves the 4f electron of trivalent Ce at the Fermi level, which can make an insulator a metal. A partly filled 4f shell has several states in r²SCAN, and a calculation can end in one that is up to 0.1 eV per atom above the lowest.", "r²SCAN can give a metal moments that are too large, or that the real one lacks, and can choose the wrong order."], "caution": "Some of these results are doubtful; see the notes after them.", "structure": {"cell": {"a": 4.441, "c": 10.359}, "sites": [["Ce", "2a", 0, 0, 0], ["Ni", "4d", 0, 0.5, 0.25], ["Sn", "4e", 0, 0, 0.3613]], "relaxed_in": "r²SCAN", "starting_structure": "a calculated one from the Materials Project"}, "values": {"band_gap_eV": 0.0}, "measured": ["Measured on CeNi2Sn2 (CaBe2Ge2 type, P4/nmm): band gap 0 eV (a metal, no gap)."], "ground_state": {"method": "r²SCAN", "program": "dft", "energy_above_hull_meV_per_atom": 64, "band_gap_eV": 0.0, "band_gap_with_spin_orbit_eV": 0.0, "magnetic_order": "antiferromagnetic"}, "notes_on_the_results": {"notes": ["HSE06's state is the lower of two that were found with the d or f orbitals filled differently, by 5 meV per atom.", "The remaining notes are on the crystal's structure and ground state.", "The crystal lies 64 meV per atom above another structure of this formula, one from OQMD in space group P2_1/m."]}, "run_times": {"this_property": ["HSE06 single point with band energies, 2 runs (10 atoms, 72 k-points, bands at 6 k-points, spin-polarised): 6.5 to 8.0 min each on 16 vCPUs (AMD EPYC).", "PBEsol+U single point, 2 runs (10 atoms, 16 k-points, spin-polarised): 10 to 15 s each on 4 vCPUs (AMD EPYC).", "PBEsol+U search for the lowest filling of the orbitals (10 atoms, 16 k-points, spin-polarised, light settings): 21 s on 4 vCPUs (AMD EPYC).", "Together these used 3.9 vCPU-hours."]}}